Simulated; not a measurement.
{"case": "Tl in place of Ge or Si at the interface of Si₀.₅Ge₀.₅ on Si(111)", "method": "The results below are calculated by density functional theory, and not measured. Each follows the name of its functional. The learned potential PET-MAD relaxed 258 starting structures. From its lowest and displacements of the best, r²SCAN in our DFT code (PAW, 500 eV, Gaussian smearing of 0.1 eV) relaxed 31 to 0.02 eV/Å on a shifted 3×3 k-mesh, and gave the listed sites' values on 9×9. The cell keeps the clean superlattice's size. HSE06, also in our DFT code, ran on the whole cell at r²SCAN's structures. Its value is its difference from r²SCAN on 3×3, added to r²SCAN's. Taking that on 2×2 instead moves the energies and shifts that are given by up to 0.02 eV. Band edges are the bulk crystal's in the same functional, placed in the cell by the potential at its atoms. For the lower density, only each region's lowest site, and any undistorted rival of a distorted one, were relaxed again by r²SCAN in a wider cell, with spin where they had it and values on 4×4. The meshes leave a change of under about 0.03 eV between the densities unresolved. A site has spin only where a moment is given. Nothing has spin–orbit coupling.", "check_against_measurements": "Eight partition energies, of B, P and As between Si or Ge and SiGe and of Be and Zn at junctions on GaAs and InP, were compared with values worked out from measured concentrations, after scaling to the measured alloy where that differed. r²SCAN had the preferred side right in all eight and missed them by 0.05 eV (root mean square), and HSE06 by 0.07 eV, against 0.12 eV for guessing no preference. Arsenic was tested only against Ge, and the values on Si are means over two ordered alloys, of which that with 25% Ge gave P no preference. No measurement tested the segregation energies to the interface itself, the shifts, the offsets, any interstitial, any other dopant or host, or any other sort of junction.", "numerical_checks": "In 13 cases at such junctions, r²SCAN single points in VASP came within 0.02 eV of our DFT code's for one segregation energy each and any shift, and a finer k-mesh moved those by up to 0.02 eV. A longer search found no lower site for that energy. In eight more, with Li, Na, Cu, Br, Tl, Pb, Sc and Cd, r²SCAN in VASP came within 0.03 eV.", "limits": "This is one ordered interface at 0 K, with one dopant atom in each cell. It has no steps, dislocations, vacancies, clusters or second phases, which can dominate a real sample, and nothing tests whether so much of the dopant would dissolve.", "interface": "Calculated figures here are r²SCAN's, unless another method is named. The cell is a coherent (111) superlattice of 28 Å of Si and 29 Å of Si₀.₅Ge₀.₅, in the diamond structure, at r²SCAN's lattice constant of Si (a = 5.444 Å). The Si₀.₅Ge₀.₅ is compressed by 1.9% in the plane. The Si₀.₅Ge₀.₅ is an ordered stand-in for the random alloy, in which every atom has two Ge and two Si neighbours. The interfaces lie between bilayers. The atoms and the period were relaxed in r²SCAN from the ideal lattice's sites. No intermixed or stepped interface was tried, and there are no dislocations.", "definitions": "The segregation energy is that of the cell with Tl on the lowest site found at the interface, less that with it on the lowest found in one side's interior, both in place of Ge or Si. It is negative where the dopant prefers the interface, which reaches from about 4.5 Å under the boundary to 3.2 Å over it. The boundary is the height at which Si, below, meets Si₀.₅Ge₀.₅. The energies in sites count from that lowest site at the interface. Every cell is neutral and has one dopant, so in an interior too the dopants form a sheet. Its carriers can pass to the other side, 1 to 2 nm away, so that reference isn't a bulk crystal's at a set Fermi level. The shift is the rise that the dopant gives to the bands of Si₀.₅Ge₀.₅ against those of Si, from the electrostatic potential at each side's deep atoms, followed along its slope to the boundary. Only one of the cell's two interfaces is doped. An offset is the edge of Si₀.₅Ge₀.₅ less that of Si. Tl was also tried as an interstitial, with DFT only where the potential put that near the lowest. Sites that replace different atoms are compared at the chemical potentials that the crystals Si and SiGe set.", "warnings": ["The alloy is one ordered arrangement. In r²SCAN two such alloys on Si departed from a steady trend with Ge by about 0.1 eV in the conduction offset and 0.06 eV in donors' energies, so smaller values needn't have a random alloy's sign."], "dopant_density_in_1e14_per_cm2": 1.95, "segregation_energy_eV": {"from the interior of Si": {"r2SCAN": -0.2, "HSE06": -0.25}, "from the interior of Si₀.₅Ge₀.₅": {"r2SCAN": 0.04, "HSE06": 0.02}}, "band_offset_shift_eV": {"r2SCAN": null, "HSE06": null}, "lowest_site_at_the_interface": {"relaxed_in": "r2SCAN", "place": "the second atomic layer of Si₀.₅Ge₀.₅", "sort": "in place of Si", "height_over_the_boundary_A": 2.2, "neighbours": "2 Si at 2.50 to 2.52 Å and 2 Ge at 2.59 to 2.60 Å", "replaces_atom": 77}, "partition_energy_eV": {"inside Si₀.₅Ge₀.₅ less inside Si": {"r2SCAN": -0.23, "HSE06": -0.27}}, "band_offsets_eV": {"r2SCAN": {"clean": {"valence": 0.41, "conduction": 0.07}}, "HSE06": {"clean": {"valence": 0.45, "conduction": 0.04}}}, "at_a_lower_density_in_r2SCAN": {"dopant_density_in_1e14_per_cm2": 0.65, "segregation_energy_eV": {"from the interior of Si": -0.15, "from the interior of Si₀.₅Ge₀.₅": 0.05}, "band_offset_shift_eV": null, "neighbours_at_the_interface": "2 Si at 2.51 to 2.53 Å and 2 Ge at 2.58 Å"}, "sites": [{"relaxed_in": "r2SCAN", "place": "the interior of Si", "sort": "in place of Si", "height_over_the_boundary_A": -14.6, "neighbours": "4 Si at 2.52 to 2.55 Å", "replaces_atom": 33, "counts_as_the_interface": false, "energy_eV": {"r2SCAN": 0.2, "HSE06": 0.25}}, {"relaxed_in": "r2SCAN", "place": "the sixth atomic layer of Si", "sort": "in place of Si", "height_over_the_boundary_A": -8.3, "neighbours": "4 Si at 2.52 to 2.55 Å", "replaces_atom": 49, "counts_as_the_interface": false, "energy_eV": {"r2SCAN": 0.19}}, {"relaxed_in": "r2SCAN", "place": "the third atomic layer of Si", "sort": "in place of Si", "height_over_the_boundary_A": -4.3, "neighbours": "4 Si at 2.53 to 2.55 Å", "replaces_atom": 62, "counts_as_the_interface": true, "energy_eV": {"r2SCAN": 0.18}, "band_offset_shift_eV": {"r2SCAN": null}}, {"relaxed_in": "r2SCAN", "place": "the first atomic layer of Si", "sort": "in place of Si", "height_over_the_boundary_A": -1.1, "neighbours": "4 Si at 2.52 to 2.55 Å", "replaces_atom": 69, "counts_as_the_interface": true, "energy_eV": {"r2SCAN": 0.13}, "band_offset_shift_eV": {"r2SCAN": null}}, {"relaxed_in": "r2SCAN", "place": "the first atomic layer of Si₀.₅Ge₀.₅", "sort": "in place of Ge", "height_over_the_boundary_A": 1.1, "neighbours": "2 Si at 2.51 to 2.53 Å and 2 Ge at 2.58 to 2.60 Å", "replaces_atom": 75, "counts_as_the_interface": true, "energy_eV": {"r2SCAN": 0.04}, "band_offset_shift_eV": {"r2SCAN": null}}, {"relaxed_in": "r2SCAN", "place": "the first atomic layer of Si₀.₅Ge₀.₅", "sort": "in place of Si", "height_over_the_boundary_A": 1.1, "neighbours": "2 Si at 2.51 to 2.52 Å and 2 Ge at 2.58 to 2.59 Å", "replaces_atom": 73, "counts_as_the_interface": true, "energy_eV": {"r2SCAN": 0.03}, "band_offset_shift_eV": {"r2SCAN": null}}, {"relaxed_in": "r2SCAN", "place": "the second atomic layer of Si₀.₅Ge₀.₅", "sort": "in place of Ge", "height_over_the_boundary_A": 2.2, "neighbours": "2 Si at 2.51 to 2.53 Å and 2 Ge at 2.59 to 2.60 Å", "replaces_atom": 79, "counts_as_the_interface": true, "energy_eV": {"r2SCAN": 0.03, "HSE06": 0.04}, "band_offset_shift_eV": {"r2SCAN": null, "HSE06": null}}, {"relaxed_in": "r2SCAN", "place": "the second atomic layer of Si₀.₅Ge₀.₅", "sort": "in place of Si", "height_over_the_boundary_A": 2.2, "neighbours": "2 Si at 2.50 to 2.52 Å and 2 Ge at 2.59 to 2.60 Å", "replaces_atom": 77, "counts_as_the_interface": true, "energy_eV": {"r2SCAN": 0.0, "HSE06": 0.0}, "band_offset_shift_eV": {"r2SCAN": null, "HSE06": null}}, {"relaxed_in": "r2SCAN", "place": "the interior of Si₀.₅Ge₀.₅", "sort": "in place of Si", "height_over_the_boundary_A": 13.9, "neighbours": "2 Si at 2.51 to 2.52 Å and 2 Ge at 2.58 to 2.59 Å", "replaces_atom": 105, "counts_as_the_interface": false, "energy_eV": {"r2SCAN": -0.04, "HSE06": -0.02}}, {"relaxed_in": "r2SCAN", "place": "the interior of Si₀.₅Ge₀.₅", "sort": "in place of Ge", "height_over_the_boundary_A": 13.9, "neighbours": "2 Si at 2.51 to 2.53 Å and 2 Ge at 2.58 to 2.59 Å", "replaces_atom": 106, "counts_as_the_interface": false, "energy_eV": {"r2SCAN": 0.0}}], "change_in_an_electrons_potential_energy": {"about": "In r²SCAN, with the dopant on that lowest site: the median over the other atoms in slices of 4 Å, against the deep atoms of Si.", "height_over_the_boundary_A": [-27, -22, -17, -14, -10, -6, -2, 2, 6, 10, 15, 18, 22, 26], "eV": [0.01, 0.01, 0.0, 0.0, -0.01, 0.0, -0.03, -0.03, 0.02, 0.02, 0.02, 0.02, 0.01, 0.01]}, "why_null": ["For r²SCAN's shift, HSE06's shift, the lower density's shift and a shift in sites: the doped cell has a partly filled band or bent bands, so that the shift depends on where it's read."], "structures": {"about": "Cartesian positions in Å, both relaxed in r²SCAN. The doped one has the lowest site at the interface, and began from PET-MAD's relaxed structure. Atoms count from 1.", "cell": [[7.6995, 0.0, 0.0], [-3.8497, 6.668, 0.0], [0.0, 0.0, 57.3353]], "boundary_z": 27.82, "clean": ["Si 3.849 0.006 0.681", "Si -1.934 3.334 0.719", "Si 1.935 3.334 0.684", "Si 0.000 -0.005 0.722", "Si 0.005 2.226 1.476", "Si -1.918 5.559 1.490", "Si 1.918 5.554 1.479", "Si 3.846 2.219 1.494", "Si 0.002 2.225 3.837", "Si -1.921 5.558 3.847", "Si 1.920 5.555 3.838", "Si 3.847 2.220 3.849", "Si 1.923 1.111 4.634", "Si 5.777 1.110 4.624", "Si 3.849 4.446 4.624", "Si 0.001 4.444 4.634", "Si 1.923 1.111 6.990", "Si 5.776 1.111 6.983", "Si 3.849 4.446 6.983", "Si 0.000 4.444 6.989", "Si 3.850 0.000 7.771", "Si -1.926 3.333 7.771", "Si 1.926 3.334 7.774", "Si -0.001 -0.001 7.773", "Si 3.849 0.000 10.129", "Si -1.926 3.333 10.129", "Si 1.925 3.334 10.131", "Si -0.001 -0.001 10.130", "Si -0.001 2.222 10.915", "Si -1.925 5.556 10.915", "Si 1.924 5.556 10.916", "Si 3.849 2.222 10.916", "Si -0.001 2.222 13.273", "Si -1.926 5.556 13.273", "Si 1.924 5.556 13.273", "Si 3.849 2.222 13.273", "Si 1.924 1.111 14.059", "Si 5.774 1.111 14.059", "Si 3.849 4.445 14.059", "Si -0.001 4.445 14.059", "Si 1.924 1.111 16.417", "Si 5.773 1.111 16.415", "Si 3.848 4.445 16.417", "Si -0.001 4.445 16.416", "Si 3.849 -0.001 17.203", "Si -1.925 3.333 17.201", "Si 1.923 3.334 17.203", "Si -0.002 0.000 17.202", "Si 3.849 -0.001 19.561", "Si -1.926 3.333 19.558", "Si 1.922 3.334 19.561", "Si -0.003 0.000 19.558", "Si -0.002 2.221 20.348", "Si -1.928 5.556 20.342", "Si 1.925 5.556 20.349", "Si 3.849 2.223 20.343", "Si -0.003 2.221 22.707", "Si -1.929 5.556 22.698", "Si 1.925 5.557 22.708", "Si 3.849 2.224 22.698", "Si 1.928 1.109 23.485", "Si 5.769 1.112 23.493", "Si 3.851 4.442 23.494", "Si -0.004 4.447 23.483", "Si 1.929 1.109 25.842", "Si 5.766 1.114 25.853", "Si 3.852 4.442 25.856", "Si -0.006 4.449 25.838", "Si 3.848 -0.005 26.650", "Si -1.917 3.334 26.647", "Si 1.914 3.334 26.613", "Si -0.001 0.005 26.610", "Si 3.831 -0.016 29.013", "Si -1.897 3.345 29.009", "Ge 1.891 3.325 29.007", "Ge 0.019 0.018 29.002", "Si -0.025 2.229 29.863", "Si -1.913 5.544 29.814", "Ge 1.910 5.573 29.867", "Ge 3.872 2.216 29.812", "Si -0.023 2.210 32.226", "Ge -1.953 5.546 32.211", "Si 1.948 5.569 32.261", "Ge 3.871 2.238 32.247", "Ge 1.904 1.124 33.081", "Si 5.791 1.102 33.052", "Si 3.832 4.455 33.085", "Ge 0.017 4.436 33.043", "Si 1.944 1.122 35.480", "Ge 5.750 1.103 35.447", "Si 3.831 4.435 35.451", "Ge 0.018 4.459 35.477", "Si 3.830 0.011 36.308", "Ge -1.947 3.348 36.316", "Si 1.943 3.324 36.272", "Ge 0.019 -0.010 36.275", "Si 3.829 -0.010 38.675", "Si -1.906 3.345 38.712", "Ge 1.901 3.325 38.669", "Ge 0.019 0.013 38.708", "Si -0.018 2.234 39.535", "Si -1.905 5.547 39.502", "Ge 1.901 5.570 39.541", "Ge 3.868 2.212 39.504", "Si -0.020 2.213 41.903", "Ge -1.947 5.548 41.898", "Si 1.943 5.567 41.938", "Ge 3.868 2.235 41.936", "Ge 1.901 1.125 42.769", "Si 5.795 1.101 42.729", "Si 3.832 4.457 42.762", "Ge 0.018 4.434 42.732", "Si 1.943 1.122 45.165", "Ge 5.753 1.102 45.126", "Si 3.831 4.436 45.129", "Ge 0.019 4.457 45.165", "Si 3.831 0.012 45.989", "Ge -1.949 3.347 45.998", "Si 1.946 3.323 45.955", "Ge 0.019 -0.012 45.961", "Si 3.830 -0.009 48.356", "Si -1.907 3.344 48.395", "Ge 1.905 3.324 48.351", "Ge 0.020 0.011 48.393", "Si -0.016 2.235 49.214", "Si -1.903 5.546 49.187", "Ge 1.900 5.569 49.220", "Ge 3.868 2.210 49.191", "Si -0.018 2.214 51.580", "Ge -1.943 5.547 51.586", "Si 1.942 5.566 51.615", "Ge 3.868 2.233 51.625", "Ge 1.897 1.125 52.456", "Si 5.800 1.098 52.406", "Si 3.830 4.459 52.439", "Ge 0.023 4.431 52.422", "Si 1.938 1.123 54.853", "Ge 5.762 1.098 54.800", "Si 3.825 4.440 54.803", "Ge 0.024 4.452 54.857", "Si 3.834 0.016 55.653", "Ge -1.958 3.345 55.661", "Si 1.955 3.322 55.658", "Ge 0.020 -0.018 55.666"], "doped": ["Si 3.850 0.004 0.674", "Si -1.933 3.332 0.711", "Si 1.936 3.332 0.677", "Si 0.001 -0.007 0.715", "Si 0.006 2.225 1.463", "Si -1.917 5.557 1.478", "Si 1.920 5.553 1.466", "Si 3.848 2.217 1.482", "Si 0.005 2.224 3.819", "Si -1.918 5.556 3.829", "Si 1.923 5.554 3.820", "Si 3.850 2.218 3.831", "Si 1.925 1.110 4.611", "Si 5.780 1.109 4.601", "Si 3.852 4.445 4.601", "Si 0.004 4.442 4.611", "Si 1.927 1.110 6.962", "Si 5.779 1.109 6.955", "Si 3.852 4.445 6.954", "Si 0.004 4.443 6.961", "Si 3.854 -0.001 7.739", "Si -1.923 3.332 7.737", "Si 1.930 3.333 7.740", "Si 0.003 -0.003 7.740", "Si 3.854 -0.001 10.092", "Si -1.922 3.332 10.090", "Si 1.930 3.333 10.092", "Si 0.003 -0.003 10.091", "Si 0.004 2.221 10.869", "Si -1.921 5.554 10.872", "Si 1.929 5.554 10.873", "Si 3.854 2.221 10.873", "Si 0.004 2.221 13.220", "Si -1.921 5.554 13.225", "Si 1.929 5.554 13.226", "Si 3.854 2.221 13.226", "Si 1.928 1.110 14.004", "Si 5.780 1.110 14.003", "Si 3.854 4.443 14.009", "Si 0.005 4.442 14.003", "Si 1.927 1.111 16.357", "Si 5.781 1.111 16.354", "Si 3.854 4.444 16.364", "Si 0.005 4.442 16.355", "Si 3.855 -0.002 17.127", "Si -1.918 3.332 17.141", "Si 1.928 3.332 17.144", "Si 0.004 0.000 17.142", "Si 3.855 -0.001 19.474", "Si -1.918 3.332 19.494", "Si 1.927 3.334 19.499", "Si 0.003 0.002 19.495", "Si 0.004 2.222 20.289", "Si -1.915 5.560 20.262", "Si 1.925 5.561 20.272", "Si 3.856 2.215 20.263", "Si 0.004 2.223 22.649", "Si -1.913 5.562 22.611", "Si 1.923 5.564 22.624", "Si 3.856 2.214 22.612", "Si 1.937 1.109 23.417", "Si 5.773 1.113 23.430", "Si 3.859 4.443 23.356", "Si 0.002 4.452 23.418", "Si 1.940 1.109 25.777", "Si 5.768 1.116 25.794", "Si 3.862 4.442 25.690", "Si -0.002 4.456 25.777", "Si 3.854 -0.003 26.604", "Si -1.939 3.353 26.550", "Si 1.946 3.352 26.507", "Si 0.004 -0.023 26.505", "Si 3.828 -0.010 28.974", "Si -2.003 3.416 28.885", "Ge 1.981 3.369 28.876", "Ge 0.037 -0.090 28.872", "Tl -0.069 2.242 30.003", "Si -1.915 5.540 29.791", "Ge 1.907 5.581 29.861", "Ge 3.876 2.223 29.793", "Si -0.014 2.199 32.506", "Ge -1.953 5.540 32.212", "Si 1.950 5.568 32.278", "Ge 3.875 2.238 32.250", "Ge 1.951 1.093 33.169", "Si 5.760 1.084 33.145", "Si 3.834 4.452 33.102", "Ge 0.015 4.469 33.131", "Si 1.971 1.104 35.561", "Ge 5.712 1.083 35.531", "Si 3.829 4.434 35.477", "Ge 0.014 4.490 35.559", "Si 3.823 0.008 36.448", "Ge -1.952 3.347 36.355", "Si 1.943 3.324 36.309", "Ge 0.014 -0.012 36.310", "Si 3.827 -0.013 38.787", "Si -1.912 3.345 38.753", "Ge 1.902 3.323 38.708", "Ge 0.017 0.008 38.746", "Si -0.021 2.232 39.568", "Si -1.918 5.539 39.563", "Ge 1.911 5.561 39.599", "Ge 3.865 2.220 39.563", "Si -0.022 2.211 41.935", "Ge -1.957 5.541 41.951", "Si 1.947 5.561 41.989", "Ge 3.866 2.239 41.988", "Ge 1.897 1.123 42.805", "Si 5.794 1.099 42.765", "Si 3.828 4.454 42.821", "Ge 0.016 4.430 42.768", "Si 1.940 1.120 45.197", "Ge 5.752 1.100 45.158", "Si 3.828 4.433 45.177", "Ge 0.017 4.453 45.196", "Si 3.829 0.010 46.014", "Ge -1.949 3.343 46.030", "Si 1.942 3.319 45.988", "Ge 0.018 -0.012 45.994", "Si 3.828 -0.011 48.377", "Si -1.907 3.341 48.421", "Ge 1.902 3.320 48.378", "Ge 0.019 0.010 48.420", "Si -0.018 2.232 49.238", "Si -1.904 5.544 49.207", "Ge 1.898 5.567 49.239", "Ge 3.867 2.207 49.210", "Si -0.019 2.212 51.597", "Ge -1.943 5.544 51.600", "Si 1.941 5.564 51.628", "Ge 3.868 2.230 51.639", "Ge 1.897 1.122 52.465", "Si 5.799 1.096 52.416", "Si 3.829 4.457 52.446", "Ge 0.022 4.429 52.432", "Si 1.938 1.121 54.856", "Ge 5.762 1.095 54.805", "Si 3.825 4.438 54.805", "Ge 0.024 4.450 54.861", "Si 3.834 0.014 55.652", "Ge -1.958 3.343 55.658", "Si 1.956 3.320 55.656", "Ge 0.021 -0.020 55.664"]}, "run_times": ["r²SCAN relaxation in our DFT code, 32 runs (144 atoms): 82 to 257 s each on 16 vCPUs (AMD EPYC).", "search of the dopant's sites with the learned potential PET-MAD (144 atoms): 476 s on 16 vCPUs (AMD EPYC).", "r²SCAN single point in our DFT code, 22 runs (2 to 144 atoms): 4 to 338 s each on 16 vCPUs (AMD EPYC, Intel Xeon).", "r²SCAN single point in our DFT code, 11 runs (144 atoms): 152 to 356 s each on 32 vCPUs (AMD EPYC).", "HSE06 single point in our DFT code, 5 runs (144 atoms): 124 to 153 s each on 32 vCPUs (AMD EPYC).", "HSE06 single point in our DFT code, 7 runs (2 to 144 atoms): 7 to 140 s each on 16 vCPUs (AMD EPYC).", "r²SCAN relaxation in our DFT code, 4 runs (432 atoms): 217 to 443 s each on 32 vCPUs (AMD EPYC, Intel Xeon).", "r²SCAN single point in our DFT code, 4 runs (432 atoms): 240 to 507 s each on 60 vCPUs (AMD EPYC, Intel Xeon).", "r²SCAN band edges of a bulk crystal in our DFT code, 4 runs (2 to 8 atoms): 4 to 33 s each on 16 vCPUs (AMD EPYC).", "HSE06 band edges of a bulk crystal in our DFT code, 2 runs (2 to 8 atoms): 6 to 48 s each on 16 vCPUs (AMD EPYC)."]}